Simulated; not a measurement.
{"formula": "In4As3P", "space_group": "Pmm2", "property": "effective masses", "method": {"name": "r²SCAN+rVV10 without spin–orbit coupling or phonons, as the bare bands' conductivity masses, averaged over each edge's carriers at 300 K", "program": "The DFT code and BoltzTraP2 26.3.1"}, "notes": ["A carrier's mass is the harmonic mean over directions.", "The distance to the next band is the least at one k-point, among the states within 0.1 eV of the edge.", "A density-of-states mass gives the effective density of states at 300 K, and can lie under the conductivity mass where a band isn't parabolic.", "Spin–orbit coupling on its heavy atoms can change the masses markedly."], "caution": "Some of these results are doubtful; see the notes after them.", "values": {"electron_mass_mₑ": 0.033, "electron_masses_by_direction_mₑ": {"along a": 0.032, "along b": 0.033, "along c": 0.034}, "electron_density_of_states_mass_mₑ": 0.029, "effective_density_of_conduction_states_at_300_K_per_cm3": 1.2e+17, "conduction_bottom_at": "Γ", "distance_to_the_next_conduction_band_eV": 1.37, "hole_mass_mₑ": 0.43, "hole_masses_by_direction_mₑ": {"along a": 0.3, "along c": 0.46, "along b": 0.67}, "hole_density_of_states_mass_mₑ": 0.89, "effective_density_of_valence_states_at_300_K_per_cm3": 2.1e+19, "valence_top_at": "Γ", "distance_to_the_next_valence_band_eV": 0.0}, "structure": {"cell": {"a": 4.264, "b": 8.531, "c": 6.032}, "sites": [["In", "1a", 0, 0, 0], ["In", "1b", 0, 0.5, 0.0153], ["In", "2h", 0.5, 0.2559, 0.4997], ["As", "1c", 0.5, 0, 0.2544], ["As", "2g", 0, 0.2536, 0.7538], ["P", "1d", 0.5, 0.5, 0.2533]], "relaxed_in": "r²SCAN+rVV10", "starting_structure": "a calculated one from the Materials Project"}, "ground_state": {"method": "r²SCAN+rVV10", "program": "dft", "energy_above_hull_meV_per_atom": 2, "magnetic_order": "none"}, "notes_on_the_results": {"notes": ["The gap of these bands, 0.33 eV, is well under HSE06's with spin–orbit coupling, 0.56, so a light band's mass is probably too light.", "A check of the slopes at some points suggests that the interpolation makes the holes about 12% too heavy.", "The remaining notes are on the crystal's structure and ground state.", "In r²SCAN+rVV10, a gap as narrow as this crystal's is often half the real one, or less."], "on_the_method": {"known_error": "These bands' gap is far from HSE06's, which our tests don't cover, and a light band's mass can then be off by a factor of two or more."}}, "run_times": {"this_property": ["r²SCAN+rVV10 single point with band energies (8 atoms, 108 k-points, bands at 54 k-points): 19 s on 4 vCPUs (AMD EPYC).", "r²SCAN+rVV10 single point with band energies, 5 runs (8 atoms, 108 k-points): from 14 s (bands at 138 k-points) to 28 s (bands at 320 k-points) on 16 vCPUs, summing to 1.7 min.", "BoltzTraP2, band interpolation and Boltzmann transport (8 atoms, 4 bands, 678 irreducible k-points): 22 s on 4 vCPUs (AMD EPYC).", "Together these used 30 vCPU-minutes."]}}